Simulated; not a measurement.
{"formula": "Tl2NpCl4F2", "space_group": "C2/m", "property": "magnetic ordering temperature, exchange couplings and magnons", "method": {"name": "r²SCAN+rVV10 fit to collinear orders' energies, with a classical Monte Carlo", "program": "The DFT code and UppASD 6.0.2", "known_error": "Our tests had too few crystals with such spins to give its error."}, "notes": ["These values belong to the calculated collinear order, which may well not be the real one, and another order would have others.", "The couplings are from the energies of collinear orders, with the relaxed crystal held. 18 runs were made, in cells of up to 36 atoms. The k-meshes have 12 to 24 points.", "The Curie–Weiss temperature is much rougher than an ordering temperature, and can have the wrong sign where couplings compete.", "With the same couplings, quantum spins S would have mean-field and Curie–Weiss temperatures (S + 1)/S times as large as these classical ones.", "The remaining notes are on the crystal's structure and ground state.", "A partly filled 5f shell has several states in r²SCAN, and a calculation can end in one that is up to 0.1 eV per atom above the lowest, with another gap and another ranking of the magnetic orders.", "The ground state's moments on neptunium are the spins alone, without the orbital moments that spin–orbit coupling brings. The real moments on neptunium, and their order, may be quite different, or they may vanish.", "r²SCAN puts the filled 5f levels of neptunium too high and the empty ones too low, so the real gap may be much wider than r²SCAN's, as it was by 1.5 to 2 eV in our tests of three dioxides.", "With spin–orbit coupling a gap in r²SCAN+rVV10 is usually too narrow, so it needn't be nearer the real one than the gap without.", "r²SCAN+rVV10 can choose the wrong magnetic order, or give one to a crystal that really has none."], "caution": "Some of these results are doubtful; see the notes after them.", "structure": {"cell": {"a": 11.213, "b": 7.406, "c": 5.5, "beta": 99.08}, "sites": [["Tl", "4i", 0.3343, 0, 0.685], ["Np", "2a", 0, 0, 0], ["Cl", "8j", 0.1098, 0.2578, 0.7862], ["F", "4i", 0.1441, 0, 0.2915]], "relaxed_in": "r²SCAN+rVV10", "starting_structure": "a calculated one from the Alexandria database"}, "values": {"curie_temperature_K": null}, "ground_state": {"method": "r²SCAN+rVV10", "program": "dft", "energy_above_hull_meV_per_atom": 30, "magnetic_order": "ferromagnetic", "kind_of_order_is_decided_in_this_method": false}, "notes_on_the_results": {"notes": ["Because of the f moments of Np, none of the figures below is given as a value.", "They are fitted to E = −Σ J e·e over pairs of unit vectors, so a positive J favours parallel spins. There are 6 couplings, out to 9.2 Å, which take in those of longer bonds. The fit misses the energies by 0.00 meV per spin, where those energies span 0.16 meV per spin. The spins are Np 3.0 μB, by the orders' net moments. Spin–orbit coupling is left out, and the functional describes the f moments of Np badly, so what follows may be far from the truth.", "The chief couplings in meV, each with the first atom's number of such neighbours: Np–Np −0.02 (2 at 5.50 Å), +0.03 (4 at 6.72 Å), +0.02 (2 at 7.41 Å), 0.00 (4 at 8.10 Å), 0.00 (8 at 9.23 Å).", "All of one atom's couplings add up to: Np +0.16 meV.", "Cooled in UppASD, the model ends in another collinear order, 0.01 meV per spin below this order. That gain is 12.4% of the cooled state's energy. In that state the Np–Np pairs at 5.50 Å that are parallel in this order have a mean cosine of −1.00, and the Np–Np pairs at 9.23 Å that are parallel in this order have a mean cosine of −1.00.", "In a classical Monte Carlo (UppASD) the cooled state orders at 0.46 K, against 0.72 K in mean field. That state isn't the collinear order that was calculated. The Curie–Weiss temperature is +0.63 K for these classical spins.", "The remaining notes are on the crystal's structure and ground state.", "The magnetic order is undecided, since the lowest states are too close to rank with confidence.", "The gap depends on the order: in r²SCAN+rVV10 and on the same k-points, another state, with opposed spins and no net moment, has a gap that is 0.08 eV wider."]}, "run_times": {"this_property": ["r²SCAN+rVV10 single point, 18 runs (spin-polarised): from 39 s (18 atoms, 24 k-points) to 9.1 min (36 atoms, 12 k-points) on 16 vCPUs (Intel Xeon), summing to 45 min.", "UppASD, classical Heisenberg Monte Carlo temperature scan with the model's ground state (1 spin and 10 couplings per cell, supercells of some thousands of spins): 30 s on 16 vCPUs (AMD EPYC).", "Together these used 12 vCPU-hours."]}}